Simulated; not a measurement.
{"formula": "Rb4UPu3Te8", "space_group": "R-3m", "property": "a calculation that gave no result", "of": {"calculation": "the spins' linear response", "settings": {"transition": "Néel", "functional": "r2SCAN"}}, "method": {"name": "the spins' linear response, for the crystal as relaxed in r²SCAN+rVV10", "program": "dft"}, "notes": ["The remaining notes are on the crystal's structure and ground state.", "A partly filled 5f shell has several states in r²SCAN, and a calculation can end in one that is up to 0.1 eV per atom above the lowest, with another gap and another ranking of the magnetic orders. In our tests, r²SCAN's volumes for metals with moments on uranium, plutonium or americium ran from 6% too small to 15% too large.", "The ground state's moments on uranium and plutonium are the spins alone, without the orbital moments that spin–orbit coupling brings. The real moments on uranium and plutonium, and their order, may be quite different, and in many such metals they vanish.", "Spin–orbit coupling, which is left out, splits the 5f bands of uranium and plutonium, and may change the band gap markedly.", "r²SCAN+rVV10 can choose the wrong magnetic order, or give one to a crystal that really has none."], "caution": "The crystal's structure or ground state is in some doubt; see the notes after the results.", "structure": {"cell": {"a": 9.244, "c": 25.104}, "sites": [["Rb", "3a", 0, 0, 0], ["Rb", "9e", 0.5, 0, 0], ["U", "3b", 0, 0, 0.5], ["Pu", "9d", 0.5, 0, 0.5], ["Te", "6c", 0, 0, 0.2344], ["Te", "18h", 0.1664, 0.8336, 0.5683]], "relaxed_in": "r²SCAN+rVV10", "starting_structure": "a calculated one from the Alexandria database"}, "ground_state": {"method": "r²SCAN+rVV10", "program": "dft", "energy_above_hull_meV_per_atom": 0, "magnetic_order": "antiferromagnetic", "kind_of_order_is_decided_in_this_method": false}, "notes_on_the_results": {"notes": ["The calculation in r²SCAN gave no ordering temperature. Its cell's response is too large for what a run is given here, even on a coarser k-mesh, so there are no values.", "The remaining notes are on the crystal's structure and ground state.", "In r²SCAN+rVV10, a gap as narrow as this crystal's is often half the real one, or less."]}, "run_times": {"this_calculation": ["r²SCAN single point (64 atoms, 16 k-points, spin-polarised, light settings): 36 min on 16 vCPUs (Intel Xeon).", "r²SCAN single point with exchange couplings, out of memory, 3 runs (64 atoms, spin-polarised): from 17 s (25 k-points) to 34 s (49 k-points) on 16 vCPUs (Intel Xeon), summing to 78 s.", "Together these used 10 vCPU-hours."]}}